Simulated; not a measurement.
{"formula": "TaS2", "space_group": "P-3m1", "property": "lattice thermal conductivity", "of": {"temperature_K": 300}, "method": {"name": "harmonic phonons by finite displacements in r²SCAN+rVV10", "program": "Our DFT code for the forces and phonopy 4.13 for the interpolation, with our own scripts for the force constants and sums", "known_error": "In our tests of r²SCAN, 11 of 136 crystals with a measured structure had an imaginary mode, and in 7 crystals whose lowest mode was at 20i to 73i cm⁻¹, VASP's lay within 9 cm⁻¹ of it."}, "notes": ["The electrons are smeared by 0.15 eV, which weakens any anomaly that comes from the Fermi surface.", "In a metal an imaginary mode can depend on the functional: in our test on a compound without moments, one of about 70i cm⁻¹ in r²SCAN was a real 75 in PBEsol.", "The k-points can move a metal's low modes far: in our tests a denser mesh raised one by half in one metal, and made a large imaginary one real in another.", "Wavevectors q are in the reciprocal axes of the conventional cell.", "The values leave out spin–orbit coupling."], "caution": "Some of these results are doubtful; see the notes after them.", "values": {"conductivity_W_per_m_K": null}, "structure": {"cell": {"a": 3.365, "c": 5.953}, "sites": [["Ta", "1a", 0, 0, 0], ["S", "2d", "1/3", "2/3", 0.2553]], "relaxed_in": "r²SCAN+rVV10", "starting_structure": "a calculated one from the Materials Project"}, "ground_state": {"method": "r²SCAN+rVV10", "program": "our DFT code", "energy_above_hull_meV_per_atom": 23, "magnetic_order": "none"}, "notes_on_the_results": {"notes": ["No conductivity was calculated, since the Boltzmann equation needs every phonon to be real.", "The imaginary modes weren't calculated again with more k-points, although too few can make one where the bands are steep.", "There are imaginary modes at 2 of the 8 wavevectors that were calculated. The lowest calculated mode is 32i cm⁻¹ at q = (1/6, 1/6, 1/2). It has 92% of its kinetic energy on Ta, and moves the atoms mostly perpendicular to c. Ta moves furthest. So the crystal, as calculated, would distort at 0 K, unless zero-point motion prevents it. Heat can make such a structure stable, which harmonic phonons can't show. The interpolation between the waves goes down to 43i cm⁻¹, which may be its own error.", "The remaining notes are on the crystal's structure and ground state.", "The crystal lies 23 meV per atom above another structure of this formula, a measured one (COD 9007815) in space group P6_3/mmc."]}, "run_times": {"this_property": ["Our DFT code, r²SCAN+rVV10 single point, 24 runs: from 13 s (3 atoms, 2,592 k-points) to 69 s (18 atoms, 432 k-points) on 16 vCPUs (AMD EPYC), summing to 13 min.", "phonopy, phonon spectrum and thermal properties from given force constants (3 atoms): 2 s on 4 vCPUs (AMD EPYC).", "phonopy, phonon density of states from given force constants (3 atoms): 2 s on 4 vCPUs (AMD EPYC).", "Together these used 3.4 vCPU-hours."]}}